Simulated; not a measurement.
{"formula": "RbNa2AgO2", "space_group": "Pnnm", "property": "relaxed structure and formation energy", "method": {"name": "r²SCAN", "program": "dft", "known_error": "On oxides and halides in our tests, it missed measured formation enthalpies by 0.07 eV per atom and volumes by 1% on average. Its competing phases and elements may have used any of our builds. Put on one zero, their energies agreed within 0.13 meV per atom in nine of ten, but about one magnetic run in fifty ended in another state."}, "notes": ["A learned potential took the relaxation's first steps, and DFT finished it. No distortion of lower symmetry was looked for, except any that an order of spins or orbitals brings, so the crystal may be unstable against one.", "The hull is built from a list of measured and predicted phases of these elements, in the same method. Most of those were relaxed by a learned potential and then loosely by DFT, which in a few left the potential's cell as it was.", "In our tests the cohesive energies of 22 transition metals missed by 0.4 eV per atom on average, and a compound carries its elements' errors in proportion.", "The formation energy is relative to bcc Rb, bcc Na, fcc Ag and O₂ molecules.", "Our list of phases has no other structure of this formula, so none was compared.", "r²SCAN puts Cu's and Ag's filled d levels too high, so such a compound's gap is typically 0.8 to 1.5 eV too narrow, and can close."], "values": {"formation_energy_eV_per_atom": -1.102, "energy_above_hull_meV_per_atom": 12, "cohesive_energy_eV_per_atom": 3.01, "band_gap_eV": 2.22, "gap_is_direct": false, "least_direct_gap_eV": 2.29, "density_g_per_cm3": 3.98, "volume_Å3_per_atom": 18.86, "magnetic_order": "none", "dimensions_of_bonding": 3, "is_polar": false, "nearest_neighbours_Å": {"Ag–O": 2.02, "Na–O": 2.25, "Rb–O": 2.97}, "neighbours": {"Rb": "6 O (4 at 2.97 and 2 at 3.69 Å), 6 Na (2 at 3.34 and 4 at 3.40 Å) and 4 Ag at 3.46 Å", "Na": "3 O (1 at 2.25 and 2 at 2.31 Å) [NaO₃ trigonal plane]", "Ag": "2 O at 2.02 Å (180° apart)", "O": "1 Ag at 2.02 Å, 3 Na (1 at 2.25 and 2 at 2.31 Å) and 3 Rb (2 at 2.97 and 1 at 3.69 Å)"}, "shortest_distances_of_other_pairs_Å": {"Na–Ag": 3.07, "Na–Na": 3.48, "Rb–Rb": 3.99, "Ag–Ag": 3.99}, "lowest_mixture_of_other_formulas": [{"formula": "Na3AgO2", "space_group": "Ibam", "share_of_atoms": 0.667, "formation_energy_eV_per_atom": -1.162, "structure_is_from": "the Materials Project"}, {"formula": "Rb3AgO2", "space_group": "P2_12_12_1", "share_of_atoms": 0.333, "formation_energy_eV_per_atom": -1.021, "structure_is_from": "the Materials Project"}], "energy_above_that_mixture_meV_per_atom": 12}, "structure": {"cell": {"a": 5.647, "b": 10.039, "c": 3.993}, "sites": [["Rb", "2a", 0, 0, 0], ["Na", "4g", 0.43, 0.2291, 0], ["Ag", "2c", 0, 0.5, 0], ["O", "4g", 0.2272, 0.6559, 0]], "relaxed_in": "r²SCAN", "before_relaxation": {"source": "a calculated one, made by putting other elements into a structure from the Materials Project or the Crystallography Open Database and relaxing it with the learned potential PET-OMat", "space_group": "Pnnm", "cell": {"a": 5.731, "b": 10.297, "c": 4.035}, "sites": [["Rb", "2a", 0, 0, 0], ["Na", "4g", 0.435, 0.2277, 0], ["Ag", "2c", 0, 0.5, 0], ["O", "4g", 0.2256, 0.6537, 0]]}}, "notes_on_the_results": {"notes": ["Through its 3 O, Na shares corners with 6 Na (Na–O–Na 100 to 120°). That count leaves out Rb and Ag.", "No moments survive from a start with parallel spins.", "The band gap is indirect, from the zone-boundary point k = (0.5, 0.5, 0) to Γ. The least direct gap lies at Γ. Here k is in the reciprocal axes of the conventional cell."]}, "run_times": {"relaxation_and_ground_state": ["r²SCAN single point, 2 runs (12 atoms): 11 s (40 k-points, spin-polarised) and 17 s (180 k-points) on 4 vCPUs (Intel Xeon).", "r²SCAN relaxation (12 atoms, 40 k-points, 5 steps): 15 s on 4 vCPUs (Intel Xeon).", "r²SCAN single point with band energies (12 atoms, 40 k-points, bands at 84 k-points): 4 s on 16 vCPUs (AMD EPYC).", "r²SCAN single point with band energies (12 atoms, 40 k-points, bands at 27 k-points): 11 s on 4 vCPUs (Intel Xeon).", "Together these used 4.7 vCPU-minutes."]}}